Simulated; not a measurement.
{"formula": "Yb2SnNbO6", "space_group": "C2/m", "property": "magnetic ground state among collinear orders", "method": {"name": "r²SCAN", "program": "dft", "known_error": "On compounds of Ce, Yb and the actinides in our tests, it told rightly whether a magnet has a net moment or is an antiferromagnet in 29 of 41, and gave moments to 30 of 43 that have no magnetic order. Its competing phases and elements may have used any of our builds. Put on one zero, their energies agreed within 0.13 meV per atom in nine of ten, but about one magnetic run in fifty ended in another state."}, "notes": ["The moments are spins alone, and a site's is that within a sphere whose radius is about 0.4 of its atom's shortest bond.", "The values with spin–orbit coupling rest on a further run, with no atom moved and the spins started along c. All the others leave it out.", "r²SCAN binds trivalent Yb too weakly, by about 0.6 eV for each Yb atom beyond its usual error, and divalent YbCl₂ by 0.4, in our tests against measurement. It also puts Yb's filled 4f levels too high, which narrows the gap of a compound of divalent Yb or closes it.", "r²SCAN can give a metal moments that are too large, or that the real one lacks, and can choose the wrong order."], "caution": "Some of these results are doubtful; see the notes after them.", "values": {"magnetic_order": "ferromagnetic", "kind_of_order_is_decided_in_this_method": false, "net_moment_μB_per_formula_unit": 1.0, "magnetisation_T": 0.082, "site_moments_μB": {"Yb": 0.51}, "spin_polarisation_at_fermi_level_percent": -100, "whole_band_gap_of_the_insulating_spin_eV": 1.15, "with_spin_orbit": {"sizes_of_spin_moments_μB": {"Yb": 0.4}, "net_spin_moment_μB_per_formula_unit": 0.74}, "without_it_on_the_same_k_points": {"sizes_of_spin_moments_μB": {"Yb": 0.51}, "net_spin_moment_μB_per_formula_unit": 1.0}, "list_of_orders": [{"order": "parallel spins", "energy_meV_per_magnetic_atom": 0}, {"order": "spins opposed in all of the Yb–Yb pairs at 3.62 Å, none at 4.55 Å and all at 4.77 Å", "energy_meV_per_magnetic_atom": 0.7}, {"order": "spins opposed in none of the Yb–Yb pairs at 3.62 Å, all at 4.55 Å and all at 4.77 Å", "energy_meV_per_magnetic_atom": 1.1}, {"order": "spins opposed in all of the Yb–Yb pairs at 3.62 Å, all at 4.55 Å and none at 4.77 Å", "energy_meV_per_magnetic_atom": 1.1}]}, "structure": {"cell": {"a": 10.317, "b": 5.632, "c": 5.496, "beta": 116.58}, "sites": [["Yb", "4i", 0.2463, 0, 0.7032], ["Sn", "2a", 0, 0, 0], ["Nb", "2d", 0, 0.5, 0.5], ["O", "4i", 0.3238, 0, 0.1463], ["O", "8j", 0.0975, 0.257, 0.3705]], "relaxed_in": "r²SCAN", "starting_structure": "a calculated one from the Alexandria database"}, "ground_state": {"method": "r²SCAN", "program": "dft", "energy_above_hull_meV_per_atom": 245}, "notes_on_the_results": {"notes": ["By their coarse meshes of k-points, the list's energies can be several meV off.", "The polarisation is averaged over about 0.1 eV, and is negative since it favours the minority spin.", "The crystal's relaxation moved far from the starting structure.", "The magnetic order is undecided, since the lowest states are too close to rank with confidence. One of them has opposed spins and no net moment, and the values are for another.", "This is the lowest state found from 18 collinear starts. The list's distances and energies, per Yb, are from rougher runs with fewer k-points, on the structure relaxed from parallel spins. With the full k-points, and relaxed only where that promised a gain, the best other state lies 0.7 meV per Yb higher. The list leaves out further states, from +2.1 up.", "It is a half-metal, with its gap in the majority spin.", "With an open 4f shell on Yb, the crystal may really have a gap: in our tests r²SCAN left none in NaYbS₂, to which HSE06 gave 2.2 eV."]}}